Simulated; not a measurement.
{"material": "amorphous SiO₂ on GaSb", "family": "amorphous insulators on silicon, germanium and other cubic channels", "design": {"channel": "GaSb", "host": "Si", "guest": null, "share": 0.4, "nitrogen": 0}, "what": "one periodic stack of amorphous SiO₂ and GaSb(001), with two interfaces", "formula": "Ga48O128Sb40Si58", "method": "A stack is periodic, with two abrupt interfaces on GaSb(001), and has no native oxide, interlayer, hydrogen or fixed charge. Both of the channel's faces end in Ga. The insulator has just enough extra anions to take the electrons of the faces' cut bonds. The insulator was melted and quenched between the faces by the learned potential PET-MAD, with every mass set to 25 u, under restraints that keep the channel whole, its back bonds free of anions, the anions apart and the film unpolarised. Then r²SCAN relaxed it for up to about eight steps at one k-point, with the channel's inner planes held, and lined up the two sides by the potentials at their atoms. The insulator's edges are medians over 6 cells of the glass alone, which PET-MAD quenched and r²SCAN relaxed. They are from PBE0 with 1/ε∞ of exact exchange, in one snapshot of PET-MAD's zero-point and 300 K vibrations. The channel's edges are HSE06's at r²SCAN's lattice, with the valence edge raised as spin–orbit coupling raises r²SCAN's. The code is our DFT code, but for the channel's lattice and spin–orbit shift and the glass's ε∞, which are VASP's.", "check_against_measurements": {"summary": "This method failed its check, against internal photoemission from one group on 12 channels and photoemission from seven groups on silicon. Between channels, a change in the insulator's conduction edge over the channel's valence edge was 0.68 eV off (root mean square), where 0.5 was allowed and predicting no change gives 0.70. A change of insulator was 0.69 eV off for electrons, against 0.64, and 0.87 for holes, against 0.92. Without silica, both were about twice as far off as predicting no change. Against internal photoemission, the conduction edges of insulators other than silica lay 0.5 eV too low on silicon, on average, and 0.5 eV too high on germanium. Barriers for holes were 0.7 eV too high on average, and Al₂O₃'s and HfO₂'s on silicon 0.9 to 2.3 eV too high. Nine of the alloy channels weren't compared, SiGe among them. The channel's gap, which the barrier for electrons subtracts, is unchecked, as are the density, the permittivity and the bonds.", "properties": {}}, "caveats": ["The potential feels no long-range field, and it sets where the ions near the interface end up, and so the interface's dipole. Melting eight pairs again in r²SCAN moved their mean barriers by up to 0.7 eV, and the standard errors leave that out.", "A stack has a gap if r²SCAN gives it over 0.3 eV at its one k-point. The others are averaged in, and the mean is unsound if they are the majority.", "By our own rule, a cell is partly crystallised if its cations' strongest Bragg peak is over half a perfect crystal's. Glassy ones have 0.15 to 0.4 of it, and some lie between.", "The hybrid's gaps of these glasses can miss those of real films by about 2 eV either way. Silica's is 9.9 eV against a measured 8.9 (Afanas'ev and Stesmans, 2000)."], "this_stack": {"electron_barrier_ev": 4.813, "hole_barrier_ev": 4.501, "r2scan_gap_at_one_k_point_ev": 0.119}, "mean_of_all_stacks": {"electron_barrier_ev": 3.884, "hole_barrier_ev": 5.429, "percent_with_a_gap": 70.0}, "partly_crystallised": false, "strongest_bragg_peak_of_the_cations": 0.159, "mean_atom_of_the_channel_faces": {"bonds_to_insulator_anions": 1.812, "bonds_to_insulator_cations": 0.125, "bonds_along_the_face": 0.0, "share_with_under_four_bonds": 0.25}, "largest_force_left_ev_angstrom": 0.109, "quench_ps": 13.8, "structure_from_learned_potential": {"lattice_angstrom": [[12.272, 0.0, 0.0], [0.0, 12.272, 0.0], [0.0, 0.0, 34.567]], "sites_fractional": [["Ga", 0.9658, 0.9683, 0.4478], ["Ga", 0.2004, 0.2401, 0.4407], ["Ga", 0.9904, 0.5573, 0.4458], ["Ga", 0.215, 0.7467, 0.4466], ["Ga", 0.4781, 0.9682, 0.4453], ["Ga", 0.784, 0.2566, 0.4485], ["Ga", 0.5377, 0.5351, 0.43], ["Ga", 0.7312, 0.8347, 0.4657], ["Sb", 0.1054, 0.3943, 0.4012], ["Sb", 0.3592, 0.1202, 0.4051], ["Sb", 0.1105, 0.8739, 0.3989], ["Sb", 0.367, 0.6343, 0.4013], ["Sb", 0.6362, 0.3656, 0.4005], ["Sb", 0.8806, 0.1213, 0.4008], ["Sb", 0.6262, 0.8801, 0.4006], ["Sb", 0.8521, 0.6532, 0.4003], ["Ga", 0.0009, 0.2524, 0.3558], ["Ga", 0.245, 0.9966, 0.3561], ["Ga", 0.9933, 0.7431, 0.3545], ["Ga", 0.2494, 0.4988, 0.3563], ["Ga", 0.4958, 0.2468, 0.3574], ["Ga", 0.7525, 0.0035, 0.3556], ["Ga", 0.4995, 0.7491, 0.3558], ["Ga", 0.7579, 0.5034, 0.3566], ["Sb", 0.125, 0.125, 0.3106], ["Sb", 0.375, 0.375, 0.3106], ["Sb", 0.125, 0.625, 0.3106], ["Sb", 0.375, 0.875, 0.3106], ["Sb", 0.625, 0.125, 0.3106], ["Sb", 0.875, 0.375, 0.3106], ["Sb", 0.625, 0.625, 0.3106], ["Sb", 0.875, 0.875, 0.3106], ["Ga", 0.0, 0.0, 0.2663], ["Ga", 0.25, 0.25, 0.2663], ["Ga", 0.0, 0.5, 0.2663], ["Ga", 0.25, 0.75, 0.2663], ["Ga", 0.5, 0.0, 0.2663], ["Ga", 0.75, 0.25, 0.2663], ["Ga", 0.5, 0.5, 0.2663], ["Ga", 0.75, 0.75, 0.2663], ["Sb", 0.125, 0.375, 0.2219], ["Sb", 0.375, 0.125, 0.2219], ["Sb", 0.125, 0.875, 0.2219], ["Sb", 0.375, 0.625, 0.2219], ["Sb", 0.625, 0.375, 0.2219], ["Sb", 0.875, 0.125, 0.2219], ["Sb", 0.625, 0.875, 0.2219], ["Sb", 0.875, 0.625, 0.2219], ["Ga", 0.0, 0.25, 0.1775], ["Ga", 0.25, 0.0, 0.1775], ["Ga", 0.0, 0.75, 0.1775], ["Ga", 0.25, 0.5, 0.1775], ["Ga", 0.5, 0.25, 0.1775], ["Ga", 0.75, 0.0, 0.1775], ["Ga", 0.5, 0.75, 0.1775], ["Ga", 0.75, 0.5, 0.1775], ["Sb", 0.125, 0.125, 0.1331], ["Sb", 0.375, 0.375, 0.1331], ["Sb", 0.125, 0.625, 0.1331], ["Sb", 0.375, 0.875, 0.1331], ["Sb", 0.625, 0.125, 0.1331], ["Sb", 0.875, 0.375, 0.1331], ["Sb", 0.625, 0.625, 0.1331], ["Sb", 0.875, 0.875, 0.1331], ["Ga", 0.0033, 0.9995, 0.0893], ["Ga", 0.2514, 0.2478, 0.0888], ["Ga", 0.0129, 0.4918, 0.0876], ["Ga", 0.2546, 0.7454, 0.0879], ["Ga", 0.5003, 0.9981, 0.0905], ["Ga", 0.7533, 0.2484, 0.09], ["Ga", 0.4964, 0.503, 0.0909], ["Ga", 0.7544, 0.7468, 0.0943], ["Sb", 0.1405, 0.3688, 0.0402], ["Sb", 0.3814, 0.1222, 0.0455], ["Sb", 0.1361, 0.8795, 0.0451], ["Sb", 0.376, 0.6109, 0.04], ["Sb", 0.632, 0.3862, 0.0506], ["Sb", 0.8861, 0.1338, 0.0465], ["Sb", 0.6404, 0.8773, 0.052], ["Sb", 0.8863, 0.6358, 0.0517], ["Ga", 0.0277, 0.2248, 0.9976], ["Ga", 0.229, 0.0325, 0.0016], ["Ga", 0.9836, 0.7764, 0.0075], ["Ga", 0.3032, 0.4424, 0.9933], ["Ga", 0.5112, 0.2593, 0.0104], ["Ga", 0.7809, 0.9882, 0.0085], ["Ga", 0.5506, 0.7144, 0.0177], ["Ga", 0.7532, 0.522, 0.0112], ["O", 0.5941, 0.6441, 0.9131], ["Si", 0.9904, 0.3395, 0.8251], ["O", 0.3713, 0.9957, 0.8782], ["O", 0.1716, 0.9311, 0.8781], ["O", 0.3804, 0.1293, 0.555], ["O", 0.1248, 0.1216, 0.9861], ["O", 0.7011, 0.1885, 0.4871], ["Si", 0.3838, 0.0312, 0.9224], ["O", 0.2303, 0.2591, 0.6901], ["O", 0.0895, 0.166, 0.7445], ["Si", 0.9451, 0.8302, 0.5721], ["O", 0.3429, 0.5194, 0.567], ["Si", 0.3298, 0.7184, 0.8537], ["Si", 0.5395, 0.0741, 0.7424], ["O", 0.8021, 0.6594, 0.9329], ["Si", 0.6269, 0.9919, 0.6749], ["Si", 0.629, 0.7638, 0.6353], ["O", 0.1466, 0.1301, 0.9017], ["Si", 0.4839, 0.5737, 0.8156], ["Si", 0.6407, 0.5443, 0.5085], ["O", 0.2283, 0.8118, 0.6861], ["O", 0.9513, 0.2649, 0.7901], ["Si", 0.7627, 0.4577, 0.8369], ["Si", 0.2131, 0.9311, 0.7068], ["O", 0.8852, 0.465, 0.9165], ["Si", 0.6549, 0.5192, 0.7574], ["O", 0.4575, 0.5069, 0.626], ["O", 0.9172, 0.5377, 0.4906], ["O", 0.0091, 0.7637, 0.9557], ["O", 0.8191, 0.9379, 0.8401], ["O", 0.0416, 0.2726, 0.8616], ["Si", 0.1003, 0.6378, 0.5884], ["O", 0.3112, 0.5674, 0.4965], ["O", 0.55, 0.9708, 0.7131], ["O", 0.2595, 0.023, 0.8136], ["O", 0.8542, 0.868, 0.9087], ["Si", 0.1052, 0.6326, 0.7785], ["O", 0.9024, 0.9276, 0.6009], ["O", 0.0514, 0.5162, 0.5944], ["O", 0.6458, 0.407, 0.733], ["Si", 0.0378, 0.8332, 0.7498], ["O", 0.9574, 0.3387, 0.6181], ["O", 0.3001, 0.3833, 0.7955], ["O", 0.7101, 0.6115, 0.7296], ["Si", 0.1587, 0.4542, 0.9271], ["Si", 0.3379, 0.2682, 0.8134], ["O", 0.5018, 0.333, 0.9008], ["Si", 0.2779, 0.2584, 0.6466], ["O", 0.7485, 0.0109, 0.6926], ["O", 0.7797, 0.5658, 0.8647], ["Si", 0.1687, 0.3288, 0.5215], ["Si", 0.5792, 0.165, 0.4949], ["O", 0.2532, 0.7911, 0.4945], ["O", 0.506, 0.2558, 0.5142], ["Si", 0.6207, 0.9531, 0.942], ["O", 0.512, 0.521, 0.6945], ["O", 0.3886, 0.1616, 0.9277], ["Si", 0.4039, 0.255, 0.5457], ["Si", 0.2147, 0.6888, 0.667], ["Si", 0.452, 0.5929, 0.6614], ["O", 0.0907, 0.4152, 0.8113], ["Si", 0.3315, 0.0529, 0.7755], ["Si", 0.8854, 0.9521, 0.7993], ["Si", 0.9362, 0.409, 0.9546], ["O", 0.2161, 0.6893, 0.8766], ["Si", 0.3765, 0.8155, 0.5089], ["O", 0.8567, 0.4386, 0.9901], ["O", 0.1366, 0.3715, 0.74], ["O", 0.6662, 0.8234, 0.5123], ["Si", 0.2766, 0.9459, 0.8497], ["Si", 0.3117, 0.015, 0.5574], ["O", 0.9649, 0.7706, 0.7178], ["O", 0.4377, 0.7439, 0.8813], ["O", 0.5675, 0.2216, 0.9635], ["Si", 0.2044, 0.0441, 0.6296], ["O", 0.9033, 0.4097, 0.5499], ["O", 0.4446, 0.8427, 0.4701], ["Si", 0.8663, 0.5863, 0.8992], ["O", 0.7049, 0.4941, 0.6656], ["O", 0.6473, 0.768, 0.5892], ["O", 0.8388, 0.7761, 0.5534], ["O", 0.1475, 0.2373, 0.489], ["Si", 0.9451, 0.8724, 0.942], ["Si", 0.7705, 0.0565, 0.7355], ["O", 0.3659, 0.6318, 0.821], ["O", 0.6791, 0.9865, 0.9013], ["O", 0.2632, 0.9938, 0.9443], ["O", 0.9634, 0.0595, 0.7998], ["O", 0.4876, 0.9698, 0.9418], ["O", 0.284, 0.3781, 0.6259], ["Si", 0.1849, 0.4255, 0.7781], ["O", 0.2304, 0.0232, 0.6746], ["O", 0.8814, 0.33, 0.4772], ["O", 0.1225, 0.6293, 0.4663], ["O", 0.2964, 0.9875, 0.6029], ["O", 0.6617, 0.1112, 0.7548], ["O", 0.0081, 0.7308, 0.5935], ["O", 0.0944, 0.9355, 0.7287], ["O", 0.2046, 0.1748, 0.6215], ["O", 0.9967, 0.0854, 0.5609], ["Si", 0.5316, 0.3597, 0.8556], ["Si", 0.9718, 0.0411, 0.6047], ["O", 0.4863, 0.1745, 0.7181], ["Si", 0.1801, 0.5739, 0.5051], ["Si", 0.0643, 0.0089, 0.5301], ["O", 0.3978, 0.206, 0.6494], ["O", 0.5181, 0.7014, 0.6485], ["Si", 0.9731, 0.1543, 0.7665], ["O", 0.6958, 0.6249, 0.5389], ["Si", 0.7566, 0.8993, 0.8782], ["O", 0.9559, 0.2793, 0.9559], ["O", 0.2611, 0.5076, 0.9491], ["O", 0.0577, 0.465, 0.9581], ["O", 0.5845, 0.1036, 0.6547], ["Si", 0.916, 0.256, 0.6521], ["Si", 0.6789, 0.6928, 0.9439], ["O", 0.722, 0.4398, 0.5079], ["O", 0.3175, 0.1848, 0.7779], ["O", 0.5315, 0.547, 0.7737], ["Si", 0.4025, 0.5797, 0.5306], ["O", 0.152, 0.6368, 0.5447], ["O", 0.5154, 0.5139, 0.5223], ["O", 0.1363, 0.7548, 0.7651], ["O", 0.2996, 0.3186, 0.5293], ["O", 0.6459, 0.821, 0.9521], ["O", 0.5757, 0.6548, 0.8336], ["O", 0.7977, 0.9561, 0.765], ["O", 0.3087, 0.8312, 0.8318], ["O", 0.0036, 0.5894, 0.7524], ["O", 0.6725, 0.0236, 0.9759], ["O", 0.4072, 0.3383, 0.9749], ["O", 0.5274, 0.0524, 0.4865], ["O", 0.0159, 0.2703, 0.6844], ["O", 0.3809, 0.9179, 0.5384], ["O", 0.1852, 0.3275, 0.9172], ["O", 0.9246, 0.1317, 0.6331], ["Si", 0.1466, 0.0075, 0.915], ["Si", 0.3811, 0.4324, 0.5998], ["Si", 0.7587, 0.6018, 0.6849], ["O", 0.8693, 0.8743, 0.468], ["O", 0.0397, 0.0353, 0.4859], ["O", 0.0303, 0.8837, 0.5414], ["O", 0.7288, 0.708, 0.6593], ["Si", 0.6092, 0.428, 0.6881], ["O", 0.0351, 0.9675, 0.9345], ["Si", 0.711, 0.7528, 0.5485], ["O", 0.128, 0.5058, 0.8858], ["Si", 0.8572, 0.4299, 0.5066], ["O", 0.1942, 0.0292, 0.5376], ["O", 0.1402, 0.4486, 0.504], ["Si", 0.5674, 0.7151, 0.8741], ["O", 0.566, 0.3196, 0.6681], ["O", 0.6637, 0.3752, 0.8516], ["O", 0.7327, 0.5003, 0.7946], ["O", 0.4648, 0.2715, 0.8291], ["O", 0.2072, 0.5535, 0.7717], ["O", 0.8813, 0.401, 0.8391], ["O", 0.8022, 0.2779, 0.6711], ["Si", 0.4665, 0.2655, 0.938], ["O", 0.4637, 0.0393, 0.7789], ["O", 0.9684, 0.8539, 0.7895], ["O", 0.6251, 0.5981, 0.4657], ["O", 0.1093, 0.6322, 0.6879], ["O", 0.6553, 0.634, 0.9868], ["O", 0.447, 0.3293, 0.5811], ["O", 0.4247, 0.7099, 0.5333], ["Si", 0.0993, 0.6246, 0.8685], ["O", 0.2601, 0.2442, 0.8511], ["O", 0.0867, 0.9941, 0.6218], ["O", 0.2959, 0.9736, 0.7407], ["O", 0.8748, 0.1356, 0.7365], ["Si", 0.9913, 0.6425, 0.7089], ["Si", 0.0023, 0.398, 0.5808], ["Si", 0.1158, 0.2651, 0.7132], ["O", 0.6679, 0.8024, 0.8718], ["O", 0.192, 0.6731, 0.6208], ["Si", 0.5111, 0.2015, 0.6724], ["O", 0.9796, 0.6499, 0.8889], ["O", 0.0999, 0.324, 0.561], ["O", 0.0722, 0.6355, 0.8237], ["O", 0.8904, 0.5897, 0.6865], ["O", 0.4757, 0.4742, 0.8459], ["Si", 0.1586, 0.247, 0.8809], ["O", 0.8846, 0.8958, 0.9853], ["O", 0.3299, 0.6267, 0.6752], ["O", 0.6201, 0.8901, 0.6471]]}, "structure_after_r2scan": {"lattice_angstrom": [[12.272, 0.0, 0.0], [0.0, 12.272, 0.0], [0.0, 0.0, 34.567]], "sites_fractional": [["Ga", 0.9534, 0.9659, 0.4438], ["Ga", 0.1919, 0.2432, 0.4375], ["Ga", 0.9797, 0.5553, 0.4421], ["Ga", 0.2055, 0.7426, 0.4431], ["Ga", 0.4649, 0.9709, 0.4426], ["Ga", 0.7708, 0.2639, 0.4437], ["Ga", 0.5292, 0.5373, 0.4272], ["Ga", 0.7135, 0.8396, 0.4635], ["Sb", 0.0996, 0.3985, 0.3989], ["Sb", 0.3487, 0.1209, 0.404], ["Sb", 0.1013, 0.872, 0.3972], ["Sb", 0.36, 0.6365, 0.3996], ["Sb", 0.6283, 0.3699, 0.3975], ["Sb", 0.8742, 0.1246, 0.3994], ["Sb", 0.615, 0.8879, 0.3983], ["Sb", 0.843, 0.6561, 0.3981], ["Ga", 0.9982, 0.2509, 0.3551], ["Ga", 0.2393, 0.9924, 0.3554], ["Ga", 0.9889, 0.7393, 0.3531], ["Ga", 0.2481, 0.4985, 0.3552], ["Ga", 0.4914, 0.2435, 0.357], ["Ga", 0.7506, 0.0033, 0.3548], ["Ga", 0.4981, 0.7496, 0.3554], ["Ga", 0.7566, 0.504, 0.3551], ["Sb", 0.125, 0.125, 0.3106], ["Sb", 0.375, 0.375, 0.3106], ["Sb", 0.125, 0.625, 0.3106], ["Sb", 0.375, 0.875, 0.3106], ["Sb", 0.625, 0.125, 0.3106], ["Sb", 0.875, 0.375, 0.3106], ["Sb", 0.625, 0.625, 0.3106], ["Sb", 0.875, 0.875, 0.3106], ["Ga", 0.0, 0.0, 0.2663], ["Ga", 0.25, 0.25, 0.2663], ["Ga", 0.0, 0.5, 0.2663], ["Ga", 0.25, 0.75, 0.2663], ["Ga", 0.5, 0.0, 0.2663], ["Ga", 0.75, 0.25, 0.2663], ["Ga", 0.5, 0.5, 0.2663], ["Ga", 0.75, 0.75, 0.2663], ["Sb", 0.125, 0.375, 0.2219], ["Sb", 0.375, 0.125, 0.2219], ["Sb", 0.125, 0.875, 0.2219], ["Sb", 0.375, 0.625, 0.2219], ["Sb", 0.625, 0.375, 0.2219], ["Sb", 0.875, 0.125, 0.2219], ["Sb", 0.625, 0.875, 0.2219], ["Sb", 0.875, 0.625, 0.2219], ["Ga", 0.0, 0.25, 0.1775], ["Ga", 0.25, 0.0, 0.1775], ["Ga", 0.0, 0.75, 0.1775], ["Ga", 0.25, 0.5, 0.1775], ["Ga", 0.5, 0.25, 0.1775], ["Ga", 0.75, 0.0, 0.1775], ["Ga", 0.5, 0.75, 0.1775], ["Ga", 0.75, 0.5, 0.1775], ["Sb", 0.125, 0.125, 0.1331], ["Sb", 0.375, 0.375, 0.1331], ["Sb", 0.125, 0.625, 0.1331], ["Sb", 0.375, 0.875, 0.1331], ["Sb", 0.625, 0.125, 0.1331], ["Sb", 0.875, 0.375, 0.1331], ["Sb", 0.625, 0.625, 0.1331], ["Sb", 0.875, 0.875, 0.1331], ["Ga", 0.0029, 0.9995, 0.0884], ["Ga", 0.2519, 0.2479, 0.0874], ["Ga", 0.0134, 0.492, 0.0869], ["Ga", 0.2538, 0.7459, 0.0866], ["Ga", 0.5006, 0.9972, 0.0895], ["Ga", 0.7555, 0.2463, 0.0893], ["Ga", 0.4981, 0.5008, 0.0901], ["Ga", 0.7549, 0.7464, 0.0934], ["Sb", 0.1391, 0.3685, 0.0379], ["Sb", 0.3826, 0.1219, 0.0427], ["Sb", 0.1339, 0.8796, 0.0423], ["Sb", 0.3757, 0.6068, 0.038], ["Sb", 0.6323, 0.3826, 0.0487], ["Sb", 0.8856, 0.1309, 0.0437], ["Sb", 0.6395, 0.8746, 0.0497], ["Sb", 0.8864, 0.6356, 0.0496], ["Ga", 0.0262, 0.2246, 0.9942], ["Ga", 0.2258, 0.0353, 0.9991], ["Ga", 0.9827, 0.7747, 0.0038], ["Ga", 0.3003, 0.4448, 0.9893], ["Ga", 0.5114, 0.26, 0.0063], ["Ga", 0.7772, 0.9853, 0.0055], ["Ga", 0.5502, 0.7101, 0.0161], ["Ga", 0.7533, 0.5196, 0.0097], ["O", 0.5875, 0.6404, 0.9109], ["Si", 0.9777, 0.3347, 0.8206], ["O", 0.3667, 0.9988, 0.8745], ["O", 0.1679, 0.9285, 0.8751], ["O", 0.3659, 0.1256, 0.5496], ["O", 0.1266, 0.1256, 0.9805], ["O", 0.6867, 0.1969, 0.4816], ["Si", 0.3799, 0.0298, 0.9193], ["O", 0.2142, 0.2588, 0.6845], ["O", 0.0756, 0.163, 0.7381], ["Si", 0.9298, 0.8255, 0.5677], ["O", 0.3308, 0.5147, 0.5606], ["Si", 0.3233, 0.7187, 0.8502], ["Si", 0.5257, 0.0749, 0.738], ["O", 0.7959, 0.6544, 0.9288], ["Si", 0.6118, 0.9914, 0.6707], ["Si", 0.6138, 0.7627, 0.6322], ["O", 0.139, 0.1261, 0.8965], ["Si", 0.473, 0.5726, 0.8121], ["Si", 0.6279, 0.5469, 0.5031], ["O", 0.2131, 0.8091, 0.681], ["O", 0.9407, 0.2592, 0.7854], ["Si", 0.7505, 0.4541, 0.8328], ["Si", 0.1999, 0.9278, 0.7028], ["O", 0.883, 0.4596, 0.9115], ["Si", 0.6438, 0.5178, 0.7539], ["O", 0.4426, 0.5064, 0.6203], ["O", 0.9027, 0.5446, 0.4864], ["O", 0.0043, 0.76, 0.9517], ["O", 0.8085, 0.9323, 0.8354], ["O", 0.0318, 0.2693, 0.8567], ["Si", 0.0842, 0.6326, 0.5842], ["O", 0.2956, 0.5647, 0.4909], ["O", 0.5344, 0.9715, 0.7086], ["O", 0.2498, 0.0204, 0.8102], ["O", 0.8522, 0.8648, 0.9041], ["Si", 0.093, 0.6316, 0.774], ["O", 0.8902, 0.9226, 0.5968], ["O", 0.0364, 0.5106, 0.5898], ["O", 0.6328, 0.407, 0.7288], ["Si", 0.0239, 0.8303, 0.7444], ["O", 0.9343, 0.3332, 0.6125], ["O", 0.2837, 0.3791, 0.7888], ["O", 0.697, 0.6102, 0.7255], ["Si", 0.1558, 0.452, 0.9222], ["Si", 0.3237, 0.2657, 0.8075], ["O", 0.4875, 0.3289, 0.8953], ["Si", 0.2641, 0.2561, 0.6417], ["O", 0.7338, 0.0079, 0.688], ["O", 0.7716, 0.5602, 0.8609], ["Si", 0.1489, 0.3247, 0.5168], ["Si", 0.5679, 0.1654, 0.4911], ["O", 0.2403, 0.7909, 0.4907], ["O", 0.4849, 0.2523, 0.5073], ["Si", 0.6169, 0.9493, 0.9389], ["O", 0.4952, 0.5166, 0.6896], ["O", 0.3851, 0.1595, 0.9254], ["Si", 0.3865, 0.2517, 0.5403], ["Si", 0.199, 0.6856, 0.6624], ["Si", 0.437, 0.5896, 0.6568], ["O", 0.0739, 0.4143, 0.8057], ["Si", 0.3186, 0.0493, 0.7714], ["Si", 0.8716, 0.9475, 0.7944], ["Si", 0.934, 0.4077, 0.9506], ["O", 0.2078, 0.6916, 0.872], ["Si", 0.3642, 0.8139, 0.5044], ["O", 0.8547, 0.4414, 0.9854], ["O", 0.1182, 0.3708, 0.7342], ["O", 0.6475, 0.8255, 0.5094], ["Si", 0.2719, 0.9461, 0.8468], ["Si", 0.2993, 0.0106, 0.5536], ["O", 0.9533, 0.7689, 0.7113], ["O", 0.4312, 0.7398, 0.8781], ["O", 0.5663, 0.2274, 0.9585], ["Si", 0.1926, 0.0405, 0.6256], ["O", 0.8875, 0.41, 0.5446], ["O", 0.4297, 0.842, 0.4648], ["Si", 0.8595, 0.5811, 0.8953], ["O", 0.6888, 0.4951, 0.6611], ["O", 0.6327, 0.766, 0.586], ["O", 0.8225, 0.7766, 0.5477], ["O", 0.1257, 0.2356, 0.4834], ["Si", 0.9407, 0.8695, 0.9385], ["Si", 0.757, 0.0549, 0.7308], ["O", 0.3569, 0.6342, 0.8163], ["O", 0.6741, 0.9811, 0.8978], ["O", 0.2593, 0.9922, 0.9406], ["O", 0.9522, 0.0529, 0.7937], ["O", 0.4839, 0.9668, 0.9377], ["O", 0.2693, 0.3745, 0.6195], ["Si", 0.1682, 0.4232, 0.7726], ["O", 0.2182, 0.0201, 0.6706], ["O", 0.871, 0.3401, 0.47], ["O", 0.1105, 0.6272, 0.4618], ["O", 0.285, 0.9833, 0.599], ["O", 0.6485, 0.1117, 0.7493], ["O", 0.9892, 0.7227, 0.588], ["O", 0.0801, 0.9334, 0.7236], ["O", 0.1931, 0.1706, 0.6162], ["O", 0.9838, 0.0788, 0.5566], ["Si", 0.5161, 0.357, 0.8505], ["Si", 0.9594, 0.0366, 0.6009], ["O", 0.4721, 0.1744, 0.7133], ["Si", 0.1653, 0.5702, 0.501], ["Si", 0.0519, 0.0021, 0.5264], ["O", 0.3848, 0.2058, 0.6442], ["O", 0.5034, 0.6982, 0.6442], ["Si", 0.961, 0.1496, 0.7613], ["O", 0.6772, 0.626, 0.5349], ["Si", 0.751, 0.8938, 0.8748], ["O", 0.9533, 0.2779, 0.9524], ["O", 0.2601, 0.5035, 0.9437], ["O", 0.0555, 0.4642, 0.9531], ["O", 0.5696, 0.1024, 0.6499], ["Si", 0.8962, 0.2516, 0.6479], ["Si", 0.6739, 0.6886, 0.9415], ["O", 0.7091, 0.4432, 0.5016], ["O", 0.3029, 0.181, 0.7722], ["O", 0.5214, 0.5474, 0.7701], ["Si", 0.3887, 0.5763, 0.5245], ["O", 0.1371, 0.6324, 0.5405], ["O", 0.5007, 0.5121, 0.513], ["O", 0.1234, 0.7528, 0.7593], ["O", 0.2803, 0.3119, 0.5237], ["O", 0.6426, 0.8175, 0.9486], ["O", 0.5678, 0.647, 0.8316], ["O", 0.7822, 0.9549, 0.7606], ["O", 0.3078, 0.8329, 0.8284], ["O", 0.9893, 0.5902, 0.7483], ["O", 0.6698, 0.021, 0.9722], ["O", 0.4023, 0.3379, 0.9713], ["O", 0.5266, 0.0485, 0.4829], ["O", 0.0013, 0.2685, 0.678], ["O", 0.3705, 0.9159, 0.5339], ["O", 0.1785, 0.3253, 0.9114], ["O", 0.9104, 0.1275, 0.6282], ["Si", 0.1426, 0.0055, 0.9122], ["Si", 0.3675, 0.4298, 0.5945], ["Si", 0.7446, 0.601, 0.681], ["O", 0.853, 0.8728, 0.4619], ["O", 0.0295, 0.0287, 0.4819], ["O", 0.0153, 0.877, 0.5366], ["O", 0.7146, 0.7082, 0.6557], ["Si", 0.5956, 0.4265, 0.6841], ["O", 0.0311, 0.9646, 0.9312], ["Si", 0.6942, 0.7532, 0.5452], ["O", 0.1259, 0.5052, 0.8809], ["Si", 0.844, 0.4348, 0.5016], ["O", 0.182, 0.0218, 0.5333], ["O", 0.1244, 0.4455, 0.4988], ["Si", 0.561, 0.7101, 0.8717], ["O", 0.5518, 0.3195, 0.6631], ["O", 0.648, 0.3741, 0.8458], ["O", 0.724, 0.4986, 0.7902], ["O", 0.4513, 0.2704, 0.8224], ["O", 0.1925, 0.5507, 0.7655], ["O", 0.8665, 0.3927, 0.8341], ["O", 0.7829, 0.2712, 0.6662], ["Si", 0.4604, 0.2661, 0.9346], ["O", 0.451, 0.0382, 0.7744], ["O", 0.9516, 0.848, 0.7833], ["O", 0.6187, 0.6052, 0.4607], ["O", 0.0941, 0.6269, 0.6826], ["O", 0.6527, 0.631, 0.9845], ["O", 0.4327, 0.3277, 0.5746], ["O", 0.4129, 0.7061, 0.5271], ["Si", 0.0928, 0.6235, 0.8644], ["O", 0.2472, 0.2407, 0.845], ["O", 0.0755, 0.9899, 0.6169], ["O", 0.2827, 0.9689, 0.7368], ["O", 0.8627, 0.1318, 0.7312], ["Si", 0.9771, 0.6397, 0.7044], ["Si", 0.9834, 0.3938, 0.5765], ["Si", 0.0994, 0.2639, 0.7076], ["O", 0.6624, 0.7963, 0.8682], ["O", 0.1755, 0.6714, 0.6159], ["Si", 0.4975, 0.2012, 0.6679], ["O", 0.9715, 0.6457, 0.8839], ["O", 0.0796, 0.3194, 0.5559], ["O", 0.0662, 0.6351, 0.8194], ["O", 0.8762, 0.5872, 0.6817], ["O", 0.4578, 0.4706, 0.8409], ["Si", 0.1489, 0.2435, 0.8761], ["O", 0.8809, 0.8935, 0.9814], ["O", 0.3142, 0.6231, 0.6695], ["O", 0.6026, 0.8895, 0.6428]]}, "definitions": "The barrier for holes is the channel's valence edge less the insulator's, and that for electrons is the insulator's conduction edge less the channel's. By our own rule, the glass's valence edge passes over one filled level for every 20 anions, which in oxides usually puts it 0.2 to 0.7 eV under the highest, and with nitrogen can put it further. Its conduction edge passes over up to as many empty levels that are spread over fewer than ten atoms.", "run_times": ["r²SCAN and HSE06 on the channel's crystal in our DFT code (8 atoms): 64 s on 16 vCPUs (AMD EPYC).", "melt, quench and vibrations of the glass with PET-MAD, 6 runs (117 atoms): 2,438 to 2,602 s each on 4 vCPUs (AMD EPYC).", "r²SCAN relaxation of the glass in our DFT code, 6 runs (117 atoms): 114 to 294 s each on 16 vCPUs (AMD EPYC, Intel Xeon).", "levels of the glass in our DFT code, once with HSE06 and twice with dielectric-dependent PBE0, 6 runs (117 atoms): 205 to 374 s each on 16 vCPUs (AMD EPYC, Intel Xeon).", "melt and quench of the insulator on the channel with PET-MAD, 10 runs (274 atoms): 615 to 1,414 s each on 16 vCPUs (AMD EPYC, Intel Xeon).", "r²SCAN relaxation of the stack in our DFT code, 10 runs (274 atoms): 260 to 654 s each on 16 vCPUs (AMD EPYC, Intel Xeon)."]}